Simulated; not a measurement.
{"compound": "Zr(C14H25N2)2(NMe2)2", "formula": "C32H62N6Zr", "g_per_mol": 622.1, "ligands_with_charges_guessed_from_their_bond_lengths": {"C14H25N2": "CC(=NC1CCCCC1)[N-]C1CCCCC1, bound by 2 N", "NMe2": "C[N-]C, bound by 1 N"}, "crystal": "The start is a measured structure (at 293 K, Sun et al., 2009, doi:10.1021/om900162b; COD 4069376). As it's used here, it's in P2_1/c and is made of molecules, with 4 C32H62N6Zr in a primitive cell.", "method": "Plane-wave PAW DFT in VASP 6.6.1, at 520 eV, without spin–orbit coupling. rev-vdW-DF2 relaxed the crystal, with its cell and in its starting symmetry unless a mode at Γ proved clearly unstable, and the free molecule. r²SCAN-D4, r²SCAN+rVV10 and, in all but the dearest crystals, PBE0-D4 are single points on those structures. The compound is taken to stay this crystal and to evaporate whole: melting, other crystal forms, the loss of a ligand and decomposition weren't calculated, so a value doesn't show that it can be sublimed. Each molecule is in a cube that keeps it over 9 Å from its images, with a dipole correction. The crystal's k-mesh is 2×2×1 for its energies, in a primitive cell of 10.3×10.4×31.9 Å, and repeats over at least 10.5 Å for its relaxation. PBE0's exact exchange is cut off at 7 Å in both phases. No larger or smaller molecule was tried in the vapour. Its vibrations weren't calculated, so it has no vapour pressure, and the crystal's stability is untested.", "known_errors": ["In a check against measurements, rev-vdW-DF2 met our marks for enthalpies and temperatures, but missed our mark for changes between like compounds. They're mostly halides, carbonyls, cyclopentadienyls and β-diketonates, with no amide or alkoxide. Some vibrations, single points and gases' shapes were redone after its first scores.", "On 69 measured crystals the enthalpy's mean error was 13% in rev-vdW-DF2, 13% in r²SCAN-D4, 19% in r²SCAN+rVV10 and 11% in PBE0-D4, with biases of +8%, +3%, +17% and +3%. Part of that is the measurements', as two of one compound differ by 13% on average, in the 39 that have several. In rev-vdW-DF2 the change between 92 like pairs was off by 14 kJ/mol (81% of its mean size), with the right sign in 40 of the 53 changes of 10 kJ/mol or more.", "On 29, the kelvins at which a measured pressure is reached were off by 8%, 12%, 8% and 12%, in that order of methods, and the pressures by a mean 1.0, 1.6, 1.0 and 1.7 powers of ten. For the 16 metal-organics, hypothetical packings included, log10 of the calculated pressure over the measured one averaged +1.2, +1.9, +0.1 and +2.4, and 9 M(acac)3's entropies of sublimation were 12 to 20% too high, which r²SCAN+rVV10's high enthalpies offset.", "Hypothetical packings were off by 24% in 25 enthalpies and 15% in 6 temperatures, in rev-vdW-DF2. The worst temperature, ZrBr4's, was off by -44%.", "A second DFT program, our DFT code, repeated 44 early crystals' static energies on the same structures. It differed by a mean 1.5% in r²SCAN+rVV10, but was always lower in rev-vdW-DF2: by 4 to 7% for compounds with carbon, and by up to 18% for halides.", "In small crystals, 680 eV (six tested) or finer grids (five) moved the static energies by 0.6% at most. Another 3 Å on the least vacuum and the mesh's least repeat (eleven) moved them by up to 0.3%, or 2% in SbI3. A larger cell for the vibrations moved six crystals' entropies by up to 1.6%, and their lowest optical modes by up to 7%, but in 39 whose first cell had forces of over 0.04 eV/Å it moved the entropy by up to 6%, and in 17 of those a low mode by 10 to 58%. ", "For a random 30 early molecules of over 35 atoms, a longer search of the gas's shapes, from another seed, gained at most 0.6 kJ/mol (0.3% of the static energy). "], "spin": {"net_unpaired_electrons": "0", "about": "No other spin of the crystal's own molecule was calculated."}, "sublimation": [{"change": "Zr(C14H25N2)2(NMe2)2, crystal → Zr(C14H25N2)2(NMe2)2, gas", "static_energy_kJ_per_mol": {"rev-vdW-DF2": 182.8, "r²SCAN-D4": 155.2, "r²SCAN+rVV10": 188.1, "PBE0-D4": 143.2, "range": "44.9 kJ/mol, 27% of their mean size"}, "enthalpy_at_298_K_kJ_per_mol_guessed_as_2RT_less": {"rev-vdW-DF2": 177.8, "r²SCAN-D4": 150.2, "r²SCAN+rVV10": 183.1, "PBE0-D4": 138.3, "range": "44.8 kJ/mol, 28% of their mean size"}}], "parts_of_the_first_static_energy_kJ_per_mol": {"parting_the_rigid_molecules_in_rev-vdW-DF2": 191.9, "their_relaxing_in_the_gas_in_rev-vdW-DF2": -9.2, "the_D4_term_of_r²SCAN-D4": 116.2, "the_D4_term_of_PBE0-D4": 179.1}, "in_rev-vdW-DF2": {"mean_bonds_Å": {"measured": {"Zr–N": 2.221}, "relaxed_crystal": {"Zr–N": 2.232}, "gas": {"Zr–N": 2.234}}, "crystal": {"density_g_per_cm3": 1.24, "short_contacts_between_molecules_Å": {"H···H": 2.0, "C···H": 2.81, "C···C": 3.69}, "space_group": "P2_1/c", "hall_symbol": "-P 2ybc", "cell_Å_and_degrees": [10.312, 31.892, 10.388, 90.0, 102.717, 90.0], "fractional_sites": "Zr 0.6015 0.6400 0.9160; N 0.5395 0.6341 0.0956; N 0.7166 0.6933 0.9783; N 0.5413 0.5705 0.8616; N 0.7529 0.5880 0.9452; N 0.4335 0.6666 0.7635; N 0.6089 0.6427 0.6908; C 0.5146 0.5953 0.1593; C 0.5195 0.6695 0.1769; C 0.7994 0.7019 0.1075; C 0.7220 0.7277 0.8877; C 0.7081 0.5118 0.8950; C 0.4171 0.6678 0.5172; C 0.1819 0.5312 0.5960; C 0.1234 0.5977 0.2336; C 0.1377 0.7526 0.8452; C 0.9626 0.6255 0.5433; C 0.1790 0.5405 0.7400; C 0.3114 0.5096 0.5845; C 0.0227 0.5640 0.2507; C 0.1249 0.6036 0.0875; C 0.1219 0.7056 0.8665; C 0.1957 0.7606 0.7238; C 0.8907 0.6677 0.5198; C 0.8619 0.5895 0.5258; C 0.3009 0.5659 0.8065; C 0.4325 0.5354 0.6519; C 0.8852 0.5750 0.1684; C 0.9862 0.6128 0.0025; C 0.2533 0.6822 0.8758; C 0.3259 0.7365 0.7319; C 0.7933 0.6726 0.6105; C 0.7654 0.5943 0.6178; C 0.4312 0.5442 0.7973; C 0.8861 0.5790 0.0210; C 0.3087 0.6891 0.7522; C 0.6923 0.6365 0.5966; C 0.6658 0.5570 0.9007; C 0.4881 0.6592 0.6581; H 0.5848 0.5915 0.2569; H 0.5263 0.5680 0.0979; H 0.4126 0.5944 0.1784; H 0.4163 0.6701 0.1932; H 0.5372 0.6994 0.1306; H 0.5872 0.6683 0.2765; H 0.9049 0.7075 0.1028; H 0.7973 0.6754 0.1751; H 0.7663 0.7303 0.1531; H 0.6823 0.7573 0.9210; H 0.6625 0.7206 0.7884; H 0.8254 0.7344 0.8783; H 0.7649 0.5010 0.9916; H 0.7737 0.5087 0.8246; H 0.6227 0.4908 0.8634; H 0.3114 0.6747 0.5088; H 0.4624 0.6947 0.4762; H 0.4251 0.6405 0.4544; H 0.1733 0.5612 0.5411; H 0.0957 0.5118 0.5492; H 0.2241 0.5896 0.2906; H 0.0962 0.6278 0.2742; H 0.2052 0.7660 0.9334; H 0.0413 0.7689 0.8349; H 0.0247 0.6248 0.6451; H 0.0311 0.6218 0.4760; H 0.1767 0.5105 0.7929; H 0.0870 0.5574 0.7461; H 0.3166 0.4782 0.6307; H 0.3125 0.5044 0.4795; H 0.0192 0.5603 0.3552; H 0.0543 0.5333 0.2182; H 0.1944 0.6289 0.0761; H 0.1638 0.5746 0.0509; H 0.0467 0.6928 0.7830; H 0.0834 0.6999 0.9560; H 0.2119 0.7945 0.7116; H 0.1224 0.7505 0.6345; H 0.9626 0.6939 0.5352; H 0.8360 0.6697 0.4154; H 0.9131 0.5590 0.5435; H 0.8053 0.5891 0.4219; H 0.3015 0.5720 0.9112; H 0.2990 0.5969 0.7582; H 0.5254 0.5191 0.6454; H 0.4334 0.5660 0.6013; H 0.8512 0.6053 0.2015; H 0.8101 0.5516 0.1811; H 0.9901 0.6149 0.8973; H 0.9499 0.6435 0.0293; H 0.3277 0.6935 0.9626; H 0.2410 0.6484 0.8903; H 0.3650 0.7420 0.6425; H 0.4031 0.7480 0.8163; H 0.8480 0.6734 0.7149; H 0.7391 0.7026 0.5917; H 0.6920 0.5686 0.6025; H 0.8199 0.5926 0.7219; H 0.4340 0.5134 0.8486; H 0.9222 0.5488 0.9883; H 0.2324 0.6772 0.6670; H 0.6325 0.6368 0.4937"}, "gas": {"Zr(C14H25N2)2(NMe2)2": {"search": "The learned potential OrbMol-v2 relaxed 40 shaken starts, with any groups turned, and no other isomer tried. DFT relaxed the shape that it has in the crystal's start, and the potential's lowest. The second ended lower, by 2.2 kJ/mol.", "ligand_atoms_at_bonding_distance": "Zr has 6 N", "dipole_D": 2.23, "structure_Å": "Zr -0.757 0.017 0.025; N -2.260 -0.593 -1.302; N -2.138 0.693 1.450; N 0.960 -1.262 -0.999; N -0.059 -1.923 0.879; N -0.030 1.925 -0.876; N 1.081 1.215 0.930; C -2.163 -1.761 -2.160; C -3.516 0.097 -1.531; C -3.406 0.061 1.764; C -1.931 1.854 2.298; C 1.650 -3.492 -0.055; C 1.808 3.413 -0.061; C 3.003 -0.209 -4.640; C -2.384 -3.814 3.962; C -2.469 3.925 -3.799; C 3.314 0.065 4.427; C 2.303 -1.569 -4.569; C 3.669 0.128 -3.302; C -2.138 -4.594 2.667; C -1.135 -3.028 4.370; C -1.287 3.083 -4.288; C -2.101 4.690 -2.525; C 2.674 1.456 4.402; C 3.873 -0.299 3.048; C 1.296 -1.619 -3.416; C 2.657 0.087 -2.154; C -1.678 -3.661 1.543; C -0.672 -2.094 3.248; C -0.792 2.127 -3.199; C -1.610 3.736 -1.433; C 1.595 1.553 3.319; C 2.789 -0.211 1.971; C 1.946 -1.273 -2.065; C -0.429 -2.851 1.935; C -0.428 2.871 -1.907; C 2.136 1.180 1.927; C 0.849 -2.212 -0.078; C 0.952 2.171 0.017; H -3.008 -2.460 -1.978; H -1.225 -2.305 -1.981; H -2.197 -1.489 -3.239; H -4.388 -0.565 -1.335; H -3.612 0.439 -2.586; H -3.603 0.980 -0.880; H -3.446 -0.279 2.823; H -3.577 -0.816 1.122; H -4.258 0.762 1.626; H -2.753 2.592 2.172; H -0.983 2.356 2.055; H -1.904 1.583 3.377; H 2.432 -3.438 0.722; H 2.137 -3.688 -1.018; H 1.006 -4.348 0.185; H 2.531 3.325 -0.889; H 1.188 4.298 -0.259; H 2.366 3.585 0.866; H 2.256 0.572 -4.880; H 3.745 -0.199 -5.455; H -2.690 -4.498 4.772; H -3.222 -3.109 3.807; H -3.326 3.258 -3.586; H -2.797 4.623 -4.587; H 2.551 -0.681 4.718; H 4.108 0.020 5.191; H 3.065 -2.359 -4.425; H 1.796 -1.794 -5.523; H 4.479 -0.601 -3.108; H 4.148 1.121 -3.349; H -3.048 -5.137 2.362; H -1.360 -5.361 2.849; H -1.327 -2.447 5.288; H -0.324 -3.741 4.614; H -0.463 3.759 -4.588; H -1.566 2.512 -5.190; H -2.963 5.274 -2.160; H -1.304 5.422 -2.760; H 2.243 1.702 5.387; H 3.459 2.210 4.206; H 4.308 -1.313 3.064; H 4.700 0.392 2.799; H 0.829 -2.617 -3.351; H 0.477 -0.899 -3.596; H 3.147 0.304 -1.189; H 1.888 0.866 -2.300; H -2.482 -2.943 1.296; H -1.472 -4.229 0.618; H 0.255 -1.569 3.539; H -1.429 -1.312 3.063; H -1.571 1.380 -2.962; H 0.087 1.561 -3.550; H -1.317 4.292 -0.524; H -2.427 3.055 -1.130; H 0.758 0.871 3.554; H 1.170 2.572 3.284; H 3.203 -0.449 0.976; H 1.997 -0.955 2.169; H 2.734 -2.030 -1.867; H 0.397 -3.569 2.126; H 0.415 3.550 -2.153; H 2.943 1.900 1.676"}}}, "run_times": ["r²SCAN single point on a molecule, to choose its spin, in VASP (101 atoms): 95 s on 32 vCPUs (Intel Xeon).", "rev-vdW-DF2 relaxation of a crystal and its cell in VASP, 2 runs (404 atoms): 4,402 to 11,421 s each on 32 vCPUs (AMD EPYC, Intel Xeon).", "single points on a crystal, up to r²SCAN+rVV10, in VASP (404 atoms): 4,637 s on 32 vCPUs (AMD EPYC).", "single points on a crystal, up to PBE0, in VASP (404 atoms): 19,753 s on 32 vCPUs (Intel Xeon).", "rev-vdW-DF2 single point on a molecule in its crystal's shape, in VASP (101 atoms): 225 s on 32 vCPUs (AMD EPYC).", "a search of a molecule's shapes, with the learned potential OrbMol-v2 (101 atoms): 637 s on 8 vCPUs (AMD EPYC).", "rev-vdW-DF2 relaxation of a molecule in VASP, 2 runs (101 atoms): 1,206 to 1,974 s each on 32 vCPUs (AMD EPYC).", "single points on a molecule, up to r²SCAN+rVV10, in VASP (101 atoms): 752 s on 32 vCPUs (AMD EPYC).", "single points on a molecule, up to PBE0, in VASP (101 atoms): 476 s on 32 vCPUs (AMD EPYC)."]}